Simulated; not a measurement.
{"formula": "TaNbFe", "space_group": "Ima2", "property": "magnetic ground state among collinear orders", "method": {"name": "r²SCAN", "program": "dft", "known_error": "On metals of V to Ni other than oxides and halides in our tests, it told rightly whether a magnet has a net moment or is an antiferromagnet in 82 of 96, made strong magnets' net moments 14% too large on average, and gave moments to 13 of 22 that have no magnetic order. Its competing phases and elements may have used any of our builds. Put on one zero, their energies agreed within 0.13 meV per atom in nine of ten, but about one magnetic run in fifty ended in another state."}, "notes": ["The moments are spins alone, and a site's is that within a sphere whose radius is about 0.4 of its atom's shortest bond.", "The values with spin–orbit coupling rest on a further run, with no atom moved and the spins started along c. All the others leave it out.", "r²SCAN puts the magnetic metals Cr, Fe and Co too low in energy beside many of their compounds, so one that has been made can seem unstable, most of all where that element is among its competing phases.", "Plain r²SCAN's moments in the antiferromagnetic metals that we tested were about right where the measured ones are large, but 1 to 2 μB too high where those are about 2 μB or less. Plain r²SCAN also gives moments, small or large, to many metals that have no magnetic order."], "caution": "Some of these results are doubtful; see the notes after them.", "values": {"magnetic_order": "antiferromagnetic", "kind_of_order_is_decided_in_this_method": true, "net_moment_μB_per_formula_unit": 0.0, "site_moments_μB": {"Fe": [1.84, -1.84]}, "with_spin_orbit": {"sizes_of_spin_moments_μB": {"Fe": 1.83}}, "without_it_on_the_same_k_points": {"sizes_of_spin_moments_μB": {"Fe": 1.85}}, "list_of_orders": [{"order": "the ground state's order (spins opposed in none of the Fe–Fe pairs at 2.49 Å and all at 4.37 Å)", "energy_meV_per_magnetic_atom": -45}, {"order": "spins opposed in none of the Fe–Fe pairs at 2.49 Å and 3/4 at 4.37 Å", "energy_meV_per_magnetic_atom": -26}, {"order": "spins opposed in none of the Fe–Fe pairs at 2.49 Å and half at 4.37 Å", "energy_meV_per_magnetic_atom": -12.9}, {"order": "parallel spins", "energy_meV_per_magnetic_atom": 0}, {"order": "spins opposed in all of the Fe–Fe pairs at 2.49 Å and all at 4.37 Å (1.4 μB on Fe)", "energy_meV_per_magnetic_atom": 138}]}, "structure": {"cell": {"a": 4.959, "b": 6.185, "c": 6.185}, "sites": [["Ta", "4b", 0.25, 0.1594, 0], ["Nb", "4b", 0.25, 0.6608, 0.1798], ["Fe", "4a", 0, 0, 0.3401]], "relaxed_in": "r²SCAN", "starting_structure": "a calculated one from the Alexandria database"}, "ground_state": {"method": "r²SCAN", "program": "dft", "energy_above_hull_meV_per_atom": 88}, "notes_on_the_results": {"notes": ["By their coarse meshes of k-points, the list's energies can be several meV off.", "Spins are parallel out to 2.48 Å, and opposed in all of the Fe–Fe pairs at 4.37 Å and in none at 4.96 Å. The spins form alternating (001) layers, 3.1 Å apart.", "This is the lowest state found from 16 collinear starts. The list's distances and energies, per Fe, are from rougher runs with fewer k-points, on the structure relaxed from parallel spins. With the two compared states relaxed and with the full k-points, this state lies 51 meV per Fe below parallel spins. The list leaves out further states, from +81 up."]}}